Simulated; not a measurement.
{"formula": "Co4IrS8", "space_group": "C2/m", "property": "Bader charges", "method": {"name": "r²SCAN, with Bader's analysis of the density", "program": "our DFT code", "known_error": "In our tests on over 100 crystals, our DFT code's and VASP's mean charges of an element differed by 0.01 e in the median, and by about 0.3 e at most, in perchlorates, where our DFT code's match a calculation with all the electrons."}, "notes": ["Sites are numbered by element in the order of the structure's list, and are given only where an element's atoms differ by 0.05 e or more.", "A Bader charge is not an oxidation state: in a salt it's usually smaller, and in an alloy it also counts how the atoms share the space.", "Our own script averages the atoms' charges, and gives any maximum of the density on a bond between two like atoms of a non-metal or metalloid to those atoms.", "Electrons between the atoms, as in an electride, count as an atom's unless the density has a maximum there.", "The values leave out spin–orbit coupling.", "The remaining notes are on the crystal's structure and ground state.", "The magnetic orders were compared without spin–orbit coupling, which is strong on Ir, and can change which is lowest.", "r²SCAN can give a metal moments that are too large, or that the real one lacks, and can choose the wrong order."], "caution": "The crystal's structure or ground state is in some doubt; see the notes after the results.", "structure": {"cell": {"a": 10.315, "b": 6.726, "c": 7.707, "beta": 131.34}, "sites": [["Co", "4g", 0, 0.2654, 0], ["Co", "4i", 0.2692, 0, 0.5098], ["Ir", "2c", 0, 0, 0.5], ["S", "4i", 0.0191, 0, 0.8263], ["S", "4i", 0.4625, 0, 0.1616], ["S", "8j", 0.2215, 0.2423, 0.6677]], "relaxed_in": "r²SCAN", "starting_structure": "a calculated one from the Alexandria database"}, "values": {"mean_charges_e": {"Co": 0.79, "Ir": 0.64, "S": -0.47}, "charges_of_unlike_sites_e": {"S1": -0.53, "S2": -0.44, "S3": -0.46}, "mean_basin_volumes_Å3": {"Co": 9.0, "Ir": 15.1, "S": 18.7}}, "ground_state": {"method": "r²SCAN", "program": "our DFT code", "energy_above_hull_meV_per_atom": 81, "magnetic_order": "antiferromagnetic", "kind_of_order_is_decided_in_this_method": false}, "notes_on_the_results": {"notes": ["The remaining notes are on the crystal's structure and ground state.", "The magnetic order is undecided, since the lowest states are too close to rank with confidence.", "The ground state's bands, in r²SCAN, touch or overlap only slightly, and that functional can close a real gap.", "Spin–orbit coupling takes the ground state's density of states at the Fermi level from 0.11 to 0.07 per eV per atom."]}, "run_times": {"this_property": ["Our DFT code, r²SCAN single point with Bader charges (26 atoms, 256 k-points, spin-polarised): 3.3 min on 16 vCPUs (AMD EPYC)."]}}